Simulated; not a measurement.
{"formula": "Co2TaAl", "space_group": "Fm-3m", "property": "vacancy", "of": {"defect": "Al vacancy", "ends_as": "Co on Al's site beside a vacancy of Co", "charge": 0}, "method": {"name": "r²SCAN supercell, relaxed in a fixed cell", "program": "dft", "known_error": "In 25 pure metals the vacancy's energy was 0.3 eV from the measured one on average and up to 1.1 eV off; no alloy or metallic compound was checked, and of magnetic compounds only two oxides, whose O vacancies were 0.3 and 0.9 eV too high."}, "notes": ["It is in a ferromagnetic supercell of 64 atoms that repeats every 10.3 Å.", "In the compound the chemical potential of Al is at most its element's, and wherever it is lower, the vacancy costs less by as much.", "The values leave out spin–orbit coupling.", "The remaining notes are on the crystal's structure and ground state.", "r²SCAN can give a metal moments that are too large, or that the real one lacks, and can choose the wrong order."], "structure": {"cell": {"a": 5.921}, "sites": [["Co", "8c", 0.25, 0.25, 0.25], ["Ta", "4a", 0, 0, 0], ["Al", "4b", 0.5, 0.5, 0.5]], "relaxed_in": "r²SCAN", "starting_structure": "a calculated one from the Materials Project"}, "values": {"formation_energy_with_its_atom_put_in_its_element_eV": 3.57, "the_same_with_no_atom_moved_eV": 4.53, "element_as": "fcc Al (space group Fm-3m)", "change_of_net_moment_muB": -1.0}, "ground_state": {"method": "r²SCAN", "program": "dft", "energy_above_hull_meV_per_atom": 0, "magnetic_order": "ferromagnetic"}, "notes_on_the_results": {"notes": ["Relaxing moves the nearest atoms: 8 Co by between 2.52 Å inwards and 0.07 Å outwards; 6 Ta by 0.07 Å inwards on average. One Co atom moves into the empty site and leaves its own, so the defect is an antisite beside a vacancy of Co. The distances that shorten by 0.4 Å or more, to under 3.6 Å, are 3 Co–Ta from 4.91 to 2.96 Å, 3 Co–Co from 4.19 to 2.57 Å and 1 Co–Co from 5.13 to 2.67 Å.", "A learned potential (PET-OMat) gave DFT its first guess, and found no other low minimum by pushing the atoms around this vacancy. The potential also relaxed nearby atoms of other elements into the empty site. Only its lowest result was a further starting structure for DFT, with one Co moved in from 2.6 Å away. That led to the lowest form. A form with the site still empty could persist behind a barrier, which wasn't calculated. Such a search can miss a still lower form. Also relaxed: the same site from its first guess, 0.85 eV higher (its largest move is Ta's 0.05 Å)."]}, "run_times": {"this_property": ["The learned potential PET-OMat, relaxations of a supercell with a vacancy (63 atoms, 1 defect position): 26 s on 16 vCPUs (AMD EPYC).", "r²SCAN relaxation in a fixed cell (63 atoms, 3×3×3 k-mesh, spin-polarised, 3 steps): 27 s on 16 vCPUs (AMD EPYC).", "r²SCAN single point, 4 runs (spin-polarised): from 2 s (4 atoms, 432 k-points) to 4.9 min (63 atoms, 3×3×3 k-mesh) on 4 vCPUs, summing to 9.6 min.", "r²SCAN single point (63 atoms, 6×6×6 k-mesh, spin-polarised): 10 min on 16 vCPUs (Intel Xeon).", "r²SCAN single point, 2 runs (63 atoms, spin-polarised): 21 s (3×3×3 k-mesh) and 68 s (6×6×6 k-mesh) on 16 vCPUs (AMD EPYC).", "r²SCAN relaxation in a fixed cell, 2 runs (3×3×3 k-mesh, spin-polarised): 2.2 min (64 atoms, 4 steps) and 2.7 min (63 atoms, 5 steps) on 16 vCPUs (Intel Xeon).", "Together these used 5.3 vCPU-hours.", "Its runs, timed or not, include those on the perfect crystal, but not any shared ones behind its element's energy.", "Besides those, the learned potential PET-OMat, relaxations with an atom of another element moved into the empty site: 7 min on 16 vCPUs (AMD EPYC), for 64 vacancies at once."]}}